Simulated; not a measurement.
{"formula": "CsNiMnCl6", "space_group": "C2", "property": "refractive index and optical absorption", "method": {"name": "r²SCAN+U+rVV10 by independent particles, moved to HSE06's gap, without excitons, local fields, phonons or spin–orbit coupling", "program": "dft", "known_error": "We have no test on magnets, and in our tests on 54 other crystals with direct gaps over 1.2 eV, it missed the refractive index measured below the gap by 3% on average."}, "notes": ["The onsets share the error of HSE06's gap. In our tests on 44 magnetic insulators of 3d metals, HSE06 missed the measured gap, mostly an edge of absorption, by 0.7 eV on average, and was usually too wide.", "The remaining notes are on the crystal's structure and ground state.", "In our tests on five chlorides and bromides, the gap in r²SCAN with a U was up to 1.5 eV too narrow.", "r²SCAN+U+rVV10 can choose the wrong magnetic order, or give one to a crystal that really has none."], "caution": "Some of these results are doubtful; see the notes after them.", "structure": {"cell": {"a": 6.338, "b": 10.5, "c": 7.839, "beta": 92.03}, "sites": [["Cs", "2a", 0, 0, 0], ["Ni", "2b", 0, 0.664, 0.5], ["Mn", "2b", 0, 0.3238, 0.5], ["Cl", "4c", 0.1333, 0.4865, 0.6722], ["Cl", "4c", 0.1773, 0.8058, 0.6874], ["Cl", "4c", 0.1813, 0.1723, 0.6652]], "relaxed_in": "r²SCAN+U+rVV10 (U = 2.4 eV on Ni and 1.7 eV on Mn)", "starting_structure": "a calculated one from the Alexandria database"}, "values": {"refractive_index_at_long_wavelengths": 1.82, "electronic_permittivity": 3.33, "refractive_index_at_589_nm": 1.96, "refractive_index_at_589_nm_by_polarisation": {"at 37° from a": 1.7, "at 39° from c": 1.97, "along b": 2.22}, "birefringence_at_long_wavelengths": 0.221, "birefringence_at_589_nm": 0.523, "abbe_number": null, "onset_of_direct_absorption_at_1_per_μm_eV": 1.83, "onset_above_band_gap_eV": 0.03, "onset_of_direct_absorption_at_10_per_μm_eV": 2.68, "direct_absorption_at_589_nm_per_μm": 0, "efficiency_of_an_ideal_solar_cell_0.5_μm_thick_by_direct_absorption_percent": 17.3}, "ground_state": {"method": "r²SCAN+U+rVV10", "program": "dft", "energy_above_hull_meV_per_atom": 65, "magnetic_order": "antiferromagnetic"}, "notes_on_the_results": {"notes": ["Every transition is moved up by 1.08 eV, which makes the least direct gap 1.81 eV, as in HSE06. That is also its band gap.", "The transition across r²SCAN+U+rVV10's least direct gap is weak: its Kane energy 2|p|²/m is 0.01 eV, as a mean over polarisations. No transition at that point up to 3.0 eV higher has a mean Kane energy of 1 eV.", "Some polarisation reaches 1 per μm at 1.81 eV, but from 1.97 to 2.26 eV none does, and only at 2.41 eV do they all. The first polarisation lies at 5° from a and the last at 38° from a, 32° apart. In between, the strongest absorption falls back to 0.00 per μm, at 2.14 eV.", "Up to 9 eV, the mean ε₂, smoothed by 0.1 eV, has 5 peaks, of which the lowest in energy and the most prominent are 0.18 at 1.9 eV, 1.4 at 2.7 eV, 1.2 at 3.8 eV and 2.0 at 6.3 eV.", "The mean index rises by 0.1722 from 656 to 486 nm, for an Abbe number of 5.6, which doesn't count, since the crystal absorbs at or near those wavelengths.", "The mean indices, the absorption, its onsets and the efficiency are from n and k averaged over the three principal polarisations, whose permittivities are the eigenvalues of the complex tensor. The electronic permittivity is the mean of those eigenvalues in the static limit, and so needn't be the mean index squared.", "Sunlight (AM1.5G) offers 19.4 mA/cm² above the band gap of 1.81 eV, of which a film 500 nm thick on a mirror, with no reflection at its front, absorbs 12.5. With only the radiative loss of a perfect absorber with that gap, a film's efficiency would be 17.3%. That is as uncertain as the absorption near the edge.", "The shift exceeds the gap that it corrects, so the strength of the absorption near the edge is uncertain. Where that absorption is strong, the index is uncertain too, even at long wavelengths. In a magnet one shift for all transitions is crude, and those within an ion's own shell, which colour many such crystals, are missing.", "A weaker band lies below the main absorption, and the onset at 1 per μm may be either's."]}, "run_times": {"this_property": ["HSE06 single point with band energies (18 atoms, 20 k-points, bands at 7 k-points, spin-polarised): 2.1 min on 16 vCPUs (Intel Xeon).", "r²SCAN+U+rVV10 single point with independent-particle optics (18 atoms, 72 k-points, 36-point k-mesh for the optics, 196 bands, k·p interpolation between the k-points, spin-polarised): 2.7 min on 16 vCPUs (Intel Xeon).", "r²SCAN+U+rVV10 single point with independent-particle optics (18 atoms, 72 k-points, 1 k-point for the optics, 49 empty bands, spin-polarised): 2.5 min on 16 vCPUs (Intel Xeon).", "Together these used 1.9 vCPU-hours."]}}